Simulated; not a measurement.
{"material": "amorphous In₅₉Si₂₇Ga₁₄ oxide", "family": "amorphous oxide semiconductors", "design": {"base": "In", "second": "Ga", "second_percent": 14, "third": "Si", "third_percent": 27, "fourth": null, "fourth_percent": 0}, "nominal_atomic_percent": {"Ga": 5.31, "In": 22.39, "O": 62.05, "Si": 10.25}, "method": "One cell of this glass, which learned potentials quenched from the melt and DFT then relaxed. One cell's values scatter about the glass's. Springs kept the hot anions from pairing. So fast a quench leaves more disorder than a real glass has, and the composition may really crystallise or unmix. VASP then calculated the cells in r²SCAN+rVV10 at one k-point, without spin. A cell counts as relaxed if no force is over 0.15 eV/Å. A learned potential proposes how the ions follow a strain or a field, and directions in which it slides are pinned. That can leave one cell's modulus a fifth too high. The moduli are Voigt's averages, an upper bound. Neighbours are counted within 1.32 times the cation's usual distance to its three nearest anions, and their means are over the cations. The mean bond length averages each kind of bond's median. The formation energy is from the elements' crystals and molecules, whose runs had their own cutoff and k-meshes, with no correction. The electrons' responses are plain r²SCAN's. The spectrum is of independent electrons on a finer mesh, with the empty bands raised by HSE06's shift. Tauc's line is fitted where α is 30,000 to 200,000 per cm, and no gap is given where it ends well below the cells' lowest transitions. The index is at 633 nm, from ε∞ in a finite field, with that spectrum's dispersion.", "check_against_measurements": {"summary": "Against measurements on dense films and bulk glasses of oxides and oxynitrides, this method's mean error, and its root-mean-square error in a change, were: density 1% low and 5% (45 cases); Young's modulus 18% low and 21% (29 cases); index 1% high and 3% (34 cases); dielectric constant κ 3% low and 37% (76 cases); Tauc gap 13% low and 23% (31 cases, and 1 with no value). Over amorphous materials of all sorts, they were 1% high and 2% for 50 bond lengths, and 1% high and 13% for 53 coordination numbers. No formation energy or thermal conductivity was compared.", "properties": {"density": {"bar": "met", "least_change_taken_as_resolved": "12%"}, "Young's modulus": {"bar": "missed, with an error in a change of 21% (23% among films), against a bar of 11% and 64% for predicting no change", "least_change_taken_as_resolved": "26%"}, "refractive index": {"bar": "missed, with an error in a change of 4.1% among films, against a bar of 3.5% and 19% for predicting no change", "least_change_taken_as_resolved": "7%"}, "dielectric constant κ": {"bar": "missed, with an error in a change of 37% (45% among films), against a bar of 15% and 90% for predicting no change", "least_change_taken_as_resolved": "57%"}, "mean bond length": {"bar": "missed, with an error in a change of 2.7% among films, against a bar of 2% and 22% for predicting no change", "least_change_taken_as_resolved": "4%"}, "mean coordination number": {"bar": "missed, with an error in a change of 13% (15% among films), against a bar of 10% and 69% for predicting no change", "least_change_taken_as_resolved": "17%"}}}, "atoms_in_the_cell": {"Ga": 5, "In": 23, "O": 62, "Si": 10}, "density_g_per_cm3": 5.407, "youngs_modulus_gpa": 82.824, "mean_coordination": 5.026, "mean_bond_length_angstrom": 1.995, "formation_energy_ev_per_atom": -2.137, "bulk_modulus_gpa": 76.496, "shear_modulus_gpa": 31.383, "failures": [], "structure_from_the_learned_potential": {"cubic_cell_side_angstrom": 10.964, "positions_angstrom": {"Ga": [[7.366, 3.223, 0.553], [8.973, 10.014, 8.117], [0.711, 5.498, 7.488], [2.096, 1.663, 3.408], [6.733, 5.639, 10.182]], "In": [[4.987, 1.86, 6.762], [7.503, 5.991, 2.51], [2.622, 4.283, 5.377], [8.328, 6.745, 7.536], [0.28, 8.543, 10.511], [4.535, 3.017, 10.795], [9.526, 0.572, 10.857], [5.315, 3.236, 3.561], [4.084, 7.356, 3.946], [7.356, 9.262, 1.661], [5.975, 8.767, 8.557], [5.118, 10.848, 3.73], [10.566, 6.973, 5.001], [8.227, 3.465, 8.111], [10.581, 9.94, 2.753], [1.833, 9.54, 4.883], [2.698, 5.63, 9.966], [7.772, 0.12, 5.47], [10.58, 4.233, 2.38], [0.151, 1.676, 6.263], [8.596, 4.258, 5.054], [2.73, 10.349, 7.905], [4.528, 10.65, 10.836]], "O": [[1.53, 2.506, 4.92], [5.647, 10.384, 1.72], [7.761, 8.903, 7.357], [2.017, 7.308, 0.037], [3.16, 1.239, 0.248], [1.422, 5.739, 2.002], [7.003, 9.548, 4.287], [1.313, 1.907, 9.44], [7.595, 4.908, 6.766], [5.703, 0.293, 5.737], [6.138, 7.087, 4.0], [8.37, 2.0, 9.812], [9.126, 0.284, 3.584], [3.115, 4.333, 0.658], [3.5, 6.286, 5.624], [2.447, 6.244, 7.969], [1.473, 3.523, 7.343], [9.312, 0.29, 6.795], [3.249, 1.55, 7.796], [5.807, 1.318, 10.351], [10.791, 8.947, 4.598], [3.741, 7.373, 1.757], [0.459, 0.73, 0.662], [6.785, 1.817, 7.842], [0.758, 8.597, 1.586], [7.55, 10.578, 9.394], [9.561, 3.026, 6.512], [10.392, 6.842, 7.214], [8.359, 7.906, 2.937], [8.387, 7.27, 5.408], [9.614, 5.557, 3.648], [1.329, 10.942, 6.492], [4.698, 10.428, 8.624], [4.791, 8.645, 10.528], [10.057, 6.881, 10.7], [10.249, 4.192, 0.412], [3.943, 1.584, 3.328], [7.157, 7.111, 9.242], [3.531, 4.646, 3.324], [1.491, 3.194, 2.373], [0.832, 5.37, 5.605], [4.834, 7.427, 7.561], [9.208, 9.877, 1.085], [6.362, 7.417, 1.225], [4.552, 3.428, 5.575], [7.026, 4.399, 3.696], [0.628, 5.134, 9.356], [2.534, 8.556, 6.758], [4.848, 6.046, 10.595], [10.261, 10.024, 9.396], [8.367, 1.838, 1.423], [7.726, 5.052, 0.727], [8.985, 5.054, 9.178], [2.004, 10.273, 9.934], [6.472, 3.828, 9.825], [1.338, 0.028, 3.364], [2.025, 7.636, 3.479], [3.399, 3.719, 9.155], [3.867, 9.386, 4.382], [5.755, 3.128, 1.482], [7.049, 1.649, 3.863], [9.484, 2.863, 3.565]], "Si": [[2.481, 4.478, 2.106], [7.009, 1.136, 9.305], [4.878, 7.386, 0.557], [1.692, 0.795, 10.6], [1.92, 7.402, 1.807], [3.389, 7.168, 6.99], [10.204, 5.347, 10.238], [8.48, 1.682, 3.061], [7.448, 7.995, 4.339], [2.331, 2.727, 8.448]]}}, "structure_relaxed_by_dft": {"cubic_cell_side_angstrom": 10.939, "positions_angstrom": {"Ga": [[7.381, 3.208, 0.538], [8.963, 10.002, 8.109], [0.694, 5.468, 7.463], [2.103, 1.645, 3.394], [6.765, 5.658, 10.134]], "In": [[4.954, 1.824, 6.752], [7.53, 5.968, 2.499], [2.631, 4.272, 5.366], [8.286, 6.76, 7.475], [0.228, 8.493, 10.518], [4.544, 3.04, 10.761], [9.519, 0.6, 10.867], [5.323, 3.217, 3.553], [4.074, 7.303, 3.92], [7.333, 9.225, 1.59], [5.96, 8.79, 8.537], [5.12, 10.806, 3.715], [10.573, 6.954, 4.959], [8.162, 3.465, 8.089], [10.549, 9.904, 2.765], [1.845, 9.511, 4.874], [2.685, 5.623, 9.931], [7.738, 0.073, 5.512], [10.553, 4.199, 2.36], [0.135, 1.678, 6.232], [8.583, 4.26, 5.052], [2.702, 10.333, 7.897], [4.476, 10.638, 10.821]], "O": [[1.538, 2.494, 4.912], [5.634, 10.358, 1.699], [7.727, 8.955, 7.267], [1.988, 7.286, 0.031], [3.152, 1.289, 0.284], [1.398, 5.707, 1.988], [6.985, 9.536, 4.255], [1.292, 1.928, 9.438], [7.544, 4.918, 6.743], [5.662, 0.247, 5.739], [6.131, 7.066, 3.952], [8.331, 1.978, 9.807], [9.13, 0.277, 3.63], [3.129, 4.345, 0.655], [3.529, 6.259, 5.623], [2.433, 6.236, 7.944], [1.444, 3.53, 7.328], [9.297, 0.339, 6.812], [3.206, 1.55, 7.772], [5.772, 1.314, 10.329], [10.77, 8.933, 4.608], [3.721, 7.33, 1.738], [0.464, 0.754, 0.703], [6.767, 1.782, 7.816], [0.755, 8.579, 1.593], [7.509, 10.518, 9.393], [9.553, 3.066, 6.531], [10.352, 6.816, 7.182], [8.351, 7.906, 2.897], [8.377, 7.258, 5.367], [9.594, 5.548, 3.608], [1.32, 10.92, 6.466], [4.676, 10.438, 8.602], [4.769, 8.637, 10.499], [10.008, 6.822, 10.765], [10.2, 4.101, 0.388], [3.954, 1.572, 3.32], [7.18, 7.165, 9.213], [3.531, 4.647, 3.317], [1.499, 3.168, 2.355], [0.841, 5.355, 5.565], [4.84, 7.409, 7.578], [9.197, 9.859, 1.079], [6.349, 7.378, 1.193], [4.548, 3.403, 5.564], [7.021, 4.387, 3.69], [0.608, 5.13, 9.347], [2.552, 8.543, 6.743], [4.844, 6.033, 10.523], [10.248, 9.996, 9.395], [8.366, 1.824, 1.456], [7.735, 5.044, 0.712], [8.931, 5.058, 9.157], [2.031, 10.288, 9.944], [6.466, 3.832, 9.777], [1.358, 0.001, 3.343], [2.003, 7.579, 3.481], [3.394, 3.72, 9.121], [3.865, 9.333, 4.336], [5.764, 3.137, 1.475], [7.035, 1.641, 3.891], [9.482, 2.851, 3.593]], "Si": [[2.478, 4.462, 2.099], [6.974, 1.109, 9.288], [4.859, 7.358, 0.533], [1.692, 0.831, 10.607], [1.901, 7.368, 1.803], [3.4, 7.151, 6.982], [10.153, 5.306, 10.229], [8.472, 1.667, 3.098], [7.433, 7.985, 4.296], [2.307, 2.734, 8.432]]}}, "run_times": ["melt and quench on the learned potential PET-MAD-S 1.6 (with VASP's single points, to correct its pressure), 6 runs (100 to 103 atoms): 2,934 to 7,619 s each on 16 vCPUs (AMD EPYC, Intel Xeon).", "r²SCAN+rVV10 relaxation in VASP, 6 runs (100 to 103 atoms): 838 to 9,744 s each on 16 vCPUs (AMD EPYC).", "r²SCAN response to a field in VASP, 4 runs (100 to 103 atoms): 1,586 to 2,903 s each on 16 vCPUs (AMD EPYC).", "r²SCAN+rVV10 force constants in VASP, 4 runs (100 to 103 atoms): 1,048 to 1,715 s each on 16 vCPUs (AMD EPYC, Intel Xeon).", "r²SCAN+rVV10 elastic constants in VASP, 5 runs (100 to 103 atoms): 2,819 to 3,536 s each on 16 vCPUs (AMD EPYC).", "HSE06 levels in VASP, 4 runs (100 to 103 atoms): 151 to 355 s each on 16 vCPUs (AMD EPYC, Intel Xeon).", "r²SCAN optical spectrum in VASP, 4 runs (100 to 103 atoms): 1,309 to 1,996 s each on 16 vCPUs (AMD EPYC, Intel Xeon)."]}